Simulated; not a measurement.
{"formula": "SrO", "space_group": "Fm-3m", "property": "the band gap in the modified Becke–Johnson potential, a semilocal stand-in for a hybrid", "method": {"name": "the mBJ potential, starting from the crystal as relaxed in r²SCAN", "program": "VASP 6.6.1", "run_in": "mBJ", "in_general": "Tran and Blaha's potential (2009) is made for gaps. It is self-consistent on the ground state's structure and magnetic order, without spin–orbit coupling. In our tests against measured gaps, it erred by 0.2 eV without bias for 29 common s–p semiconductors, where r²SCAN was 0.55 too low. mBJ averaged 0.7 too low for wide-gap insulators, 0.4 for empty d shells and 1.3 for copper(I). Open d shells can be far off. VASP gives the potential and its levels, and our own scripts find the band edges.", "caveats": ["The authors of mBJ fitted its two parameters to the measured band gaps of 23 solids, and this crystal may have been among them."]}, "values": {"band_gap_in_mBJ_in_eV": 4.94, "excess_of_the_least_direct_gap_over_the_band_gap_in_mBJ_in_eV": 0.08}, "structure": {"cell": {"a": 5.16}, "sites": [["Sr", "4a", 0, 0, 0], ["O", "4b", 0.5, 0.5, 0.5]], "relaxed_in": "r²SCAN", "starting_structure": "a measured one from the Crystallography Open Database"}, "notes_on_the_results": {"notes": ["Band gap in mBJ, by VASP, on the structure that r²SCAN gave: 4.94 eV, indirect, from Γ to X. The least direct gap is 5.02 eV, at X.", "The potential's strength c, which follows from the cell's mean of |∇ρ|/ρ, is 1.40. Becke and Johnson's own potential has c = 1.", "Band gap in r²SCAN itself, by our DFT code in the ground state: 3.80 eV, indirect, from Γ to X."]}, "run_times": {"this_calculation": ["VASP, mBJ ground state and band-edge search (2 atoms, 7×7×7 k-mesh): 33 s on 16 vCPUs (AMD EPYC)."]}}